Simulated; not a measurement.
{"formula": "La7Pt2Ag2", "space_group": "Imm2", "property": "magnetic ground state among collinear orders", "method": {"name": "r²SCAN", "program": "dft", "known_error": "On metals with no moment on V to Ni or in an f shell in our tests, it told rightly whether a magnet has a net moment or is an antiferromagnet in 4 of 7, gave moments to 7 of 18 that have no magnetic order, and made weak magnets' moments several times too large. Its competing phases and elements may have used any of our builds. Put on one zero, their energies agreed within 0.13 meV per atom in nine of ten, but about one magnetic run in fifty ended in another state."}, "notes": ["The moments are spins alone, and a site's is that within a sphere whose radius is about 0.4 of its atom's shortest bond.", "A label such as La3 counts that element's sites, in the structure's order.", "The values leave out spin–orbit coupling.", "r²SCAN can give a metal moments that are too large, or that the real one lacks, and can choose the wrong order."], "caution": "Some of these results are doubtful; see the notes after them.", "structure": {"cell": {"a": 4.01, "b": 16.472, "c": 10.3}, "sites": [["La", "2a", 0, 0, 0], ["La", "4d", 0, 0.1232, 0.3922], ["La", "4d", 0, 0.3083, 0.597], ["La", "4d", 0, 0.3668, 0.249], ["Pt", "4d", 0, 0.2394, 0.8954], ["Ag", "2a", 0, 0, 0.6446], ["Ag", "2b", 0, 0.5, 0.7401]], "relaxed_in": "r²SCAN", "starting_structure": "a calculated one from the Alexandria database"}, "values": {"magnetic_order": "antiferromagnetic", "kind_of_order_is_decided_in_this_method": true, "net_moment_μB_per_formula_unit": 0.0, "site_moments_μB": {"La3": [0.07, -0.07, 0.04, -0.04], "La4": [0.11, -0.11, 0.0]}, "list_of_orders": [{"order": "weak moments", "energy_meV_per_magnetic_atom": -24}, {"order": "parallel spins (0.2 μB on La)", "energy_meV_per_magnetic_atom": 0}, {"order": "no moments", "energy_meV_per_magnetic_atom": 13.3}]}, "ground_state": {"method": "r²SCAN", "program": "dft", "energy_above_hull_meV_per_atom": 48}, "notes_on_the_results": {"notes": ["By their coarse meshes of k-points, the list's energies can be several meV off.", "Spins are parallel out to 5.46 Å, and opposed in all of the La3–La4 pairs at 6.78 Å and in all at 7.71 Å. The spins form (011) layers 3.5 to 5.2 Å apart, two up and two down.", "This is the lowest state found from five collinear starts. The list's distances and energies, per magnetic atom, are from rougher runs with fewer k-points, on the structure relaxed from parallel spins. With the two compared states relaxed and with the full k-points, this state lies 27 meV per magnetic atom below parallel spins. The atoms that count as magnetic here are 2/7 of the La.", "In its magnetic order, a distortion strains the crystal by up to 0.8% and shifts atoms by up to 0.04 Å, which is averaged out in the structure that is given."]}}